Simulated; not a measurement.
{"formula": "CaSbF6", "space_group": "R-3", "property": "orbital make-up of the electronic states", "method": {"name": "r²SCAN, with Löwdin's projections of the states", "program": "our DFT code", "known_error": "In our tests on 61 crystals, our DFT code and VASP agreed within 0.05 eV on a centre and 1 point on a share nine times in ten, but another choice of orbitals often changes a share by 10 to 60% of itself, and typically moves a centre by 0.1 eV, or by 0.3 for an early metal's d and 0.7 for a metal's p."}, "notes": ["Our DFT code projects the states on free atoms' orbitals, made orthogonal by Löwdin's method, and our own script averages over energy, so counts and shares are approximate.", "A shell's centre is the mean energy of the middle 80% of its filled states, over all its element's atoms, and its marks are the means around their 10% and 90% points. Its count includes its share of the bonds, so a formally empty shell has one too.", "What a shell has below the lowest energy that is counted, as in the 2s bands of N, O and F, is left out, so its count can be short.", "Energies are from the valence-band top, and states are counted down to −12 eV, or −17 for Sb 5s. A shell may have gaps between its marks, so its centre is a mean and needn't be a level. Weight in a distant band can pull a mark far out, and the centre too.", "The shares of the highest filled and the lowest empty state are means over any states that are degenerate with them. Those within 0.3 eV can differ, since a flatter band nearby can outweigh that state.", "The rest of the states lies in shells that aren't named, such as most elements' outer s, or in no orbital, as between the atoms. Most metals' empty p shells aren't projected on, so their neighbours' counts and shares take in part of that weight.", "The empty d shell of Ca is projected on for the shares, and not for the counts.", "The d shell of Ca is wide enough to take in part of the neighbours' states, so its weight in the filled states can be too high.", "These states are calculated without spin–orbit coupling, which would split Sb 5p.", "The remaining notes are on the crystal's structure and ground state.", "r²SCAN can choose the wrong magnetic order, or give one to a crystal that really has none."], "caution": "The crystal's structure or ground state is in some doubt; see the notes after the results.", "values": {"filled_shells": {"Sb 5s": {"electrons_per_atom": 1.3, "centre_eV": -6.98, "lower_mark_eV": -10.7, "upper_mark_eV": 0.0}, "Sb 5p": {"electrons_per_atom": 0.9, "centre_eV": -7.24, "lower_mark_eV": -7.5, "upper_mark_eV": -6.4}, "F 2p": {"electrons_per_atom": 5.7, "centre_eV": -5.35, "lower_mark_eV": -7.4, "upper_mark_eV": -4.5}}, "shares_within_0.3_eV_of_the_valence_band_top_percent": {"Sb 5s": 45, "F 2p": 44, "Ca 3d": 3, "the rest": 7}, "shares_within_0.3_eV_of_the_conduction_band_bottom_percent": {"Sb 5s": 46, "F 2p": 43, "Ca 3d": 4, "the rest": 8}, "shares_of_the_highest_filled_state_percent": {"Sb 5s": 46, "F 2p": 45, "Ca 3d": 5, "the rest": 4}, "shares_of_the_lowest_empty_state_percent": {"Sb 5s": 43, "F 2p": 41, "the rest": 16}}, "structure": {"cell": {"a": 5.684, "c": 15.035}, "sites": [["Ca", "3a", 0, 0, 0], ["Sb", "3b", 0, 0, 0.5], ["F", "18f", 0.0186, 0.4059, 0.2453]], "relaxed_in": "r²SCAN", "starting_structure": "a calculated one from the Materials Project"}, "ground_state": {"method": "r²SCAN", "program": "our DFT code", "energy_above_hull_meV_per_atom": 155, "magnetic_order": "antiferromagnetic"}, "notes_on_the_results": {"notes": ["The remaining notes are on the crystal's structure and ground state.", "Where a spin is spread over several atoms, as here, the gap in r²SCAN was typically about half of HSE06's in our tests.", "By the formula's charges, its Sb has a partly filled s shell, so in the real crystal those ions may split into two valences, and have no moments. In our tests the lowest forms of BaBiO₃, SrBiO₃ and BiO₂ had two Bi sites and no moments."]}, "run_times": {"this_property": ["Our DFT code, r²SCAN single point with density of states, 2 runs (16 atoms, 108 k-points, 726-point k-mesh for the density of states, spin-polarised): 1.9 min each on 16 vCPUs (AMD EPYC).", "Of these, the runs added for the analysis of the shells (methods run: r²SCAN) used 31 vCPU-minutes.", "Of these, the runs added for the analysis of the band edges (methods run: r²SCAN) used 30 vCPU-minutes.", "A calculation may also rest on runs that weren't added for it."]}}